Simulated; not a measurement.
{"title": "Electromigration barriers: the Ta vacancy on Ta2Si(211)", "crystal": {"formula": "Ta2Si", "structure": "CuAl2 type", "space group": "I4/mcm (140)", "r²SCAN conventional cell's edges in Å, and its angles": [6.166, 6.166, 5.051, 90.0, 90.0, 90.0]}, "face": "A bare cut whose top atoms have shifted to the lowest form that was found within its own cell. The learned potentials PET-MAD and PET-OMat searched each of this plane's 5 cuts for such forms, and DFT relaxed their lowest few. Such a form can have a whole layer shifted, or atoms exchanged. Another cut was the lowest before that search, but in deeper slabs this form lies 0.17 J/m² (about 6% of the plane's surface energy) under it in r²SCAN. The lower one is richer in Si, so their order is that for a stoichiometric bulk's chemical potentials at 300 °C, and can reverse in a bulk that is short of Si. There was no search for a wider reconstruction. It has Si outermost. Of the 5 densest lattice planes that were compared, this had the lowest r²SCAN surface energy, as the mean of an ideal cut's two sides. Those cuts are all between whole layers. A face with only part of its top layer wasn't among them, and can be lower.", "method": "Plane-wave PAW DFT, in a periodic slab of 75 atoms, 9.5 Å thick, with its lowest layers held, about 15 Å of vacuum and a dipole correction, at the perfect crystal's lattice at 0 K, with no spin–orbit coupling or zero-point energy. The learned potential PET-MAD proposed the starting structures, and gives none of the values. Structures and vibrations are r²SCAN's, without spin, with 0.25 eV of Gaussian smearing and k-points about 0.24 Å⁻¹ apart. Energies are single points on an interpolated mesh that is twice as fine, extrapolated from 0.15 eV of smearing to none, each with a search for lower electronic and magnetic states at 0.42 Å⁻¹. PBEsol and RPBE take those structures, scaled to their own volumes of the crystal. The smooth cutoff's middle is 360 eV in r²SCAN and 360 eV in the others.", "lab_check": "This method missed its lab check. The main method differed from 11 measured barriers of a metal's own adatom, on faces of Al, Cu, Ir, Rh and W, by 22% on average (9 too high), and gave no value for 1 more. Our limit for passing is 20%. Vacancies, formation energies and compounds' faces are unchecked.", "our_tests": "In r²SCAN, on pure metals, larger slabs moved 47 defects' easiest barriers on average by 5% of their mean size (0.29 eV at most, and 8 by over 10%), their formation energies by 10% (0.22 eV, and 22), and 39 activation energies by 4% (0.28 eV, and 7). Denser k-points moved barriers and activation energies by under 1% on average, and δD's prefactor by up to twofold. Compounds' faces weren't tested so. A search can miss a lower form or route. ", "about": "As this defect travels it carries 1 Ta atom the other way. A migration barrier is the highest saddle of the lowest route found on which the defect advances without end, over the lowest form that has the same atoms, which needn't lie on that route. How much it carries depends on its number too, so the activation energy adds its formation energy, with atoms taken from or given to the bulk. That is an effective energy at 300 °C, with the chemical potentials that the bulk's single defects set at the exact composition. δD is its number per area in equilibrium, with its vibrations' entropy, times its diffusion coefficient and an atom's volume, on a terrace with no steps or thermal expansion. Neither δD nor the activation energy is given where it forms for under 0.15 eV in this slab, since a face with so cheap a defect wouldn't stay in this form. Rates are from classical harmonic transition-state theory, with the forms in equilibrium with each other, and are poor for barriers under about 0.15 eV. All methods use r²SCAN's vibrations of all the free atoms, in which any mode under 0.7 THz counts as that, but for a saddle's unstable one. Diffusion is that of a walk on the listed hops. A hop with no prefactor of its own takes that of r²SCAN's limiting one, and a form with no vibrations of its own takes the entropy of r²SCAN's lowest. The walk's count of parallel paths can be threefold off. The temperatures stand for a working chip, an accelerated test and the hottest step in making its wiring, at zero pressure. The current's force isn't calculated here. Lengths are in Å, volumes in Å³, charges in e and moments in μB. Bader charges are rough, and are left out where the program found their basins unstable.", "search": {"about": "The potential tried hops of near atoms of either element into an empty site, and of two in a chain where one alone fell back. The defect had to stay within about 5 Å across, with at most three further misplaced atoms or empty sites, and no deeper than 1.6 Å. That width left out its displaced neighbours. It sought no saddle over 7 eV. r²SCAN screened the likely hops by single points, and refined the lowest routes by climbing-image elastic bands.", "on the potential": {"forms": 1, "elastic bands": 4}, "in r²SCAN": {"single points": 2, "relaxations": 1, "elastic bands": 1}}, "supercell": [[8.8367, 7.8737, 0.0], [-6.2795, 7.8737, 0.0], [0.0, 0.0, 25.0]], "top layers of the clean face, in r²SCAN": {"Si": {"mean Bader charge": -0.94}, "Ta": {"mean Bader charge": 0.76}}, "forms, with energies over each method's lowest": [{"form": 1, "energy, eV": {"r²SCAN": 0.0, "PBEsol": 0.0, "RPBE": 0.0}, "in r²SCAN": {"parts": [{"part": "Ta vacancy", "site's depth under the top": 1.2, "neighbours": {"Si": "1 at 2.48, 1 at 2.53, 1 at 3.25, 1 at 3.27", "Ta": "1 at 2.91, 1 at 3.01, 1 at 3.24, 2 at 3.28, 2 at 3.30"}, "neighbours in the perfect cell": {"Si": "1 at 2.58, 1 at 2.61, 1 at 2.79, 1 at 2.80", "Ta": "1 at 2.94, 1 at 2.99, 1 at 3.21, 3 at 3.27, 1 at 3.29"}, "neighbours' mean Bader charges": {"Si": -0.89, "Ta": 0.73}}], "structure": {"elements, in order": "Si12Ta24Si15Ta23", "positions": [[-0.633, 3.9188, 6.5], [0.633, 5.7386, 7.7102], [1.899, 7.5584, 8.9204], [-1.8738, 9.3781, 10.1305], [-1.8738, 11.7925, 6.5], [5.6717, 5.7386, 7.7102], [6.9377, 7.5584, 8.9204], [3.1649, 9.3781, 10.1305], [3.1649, 11.7925, 6.5], [-4.4057, 5.7386, 7.7102], [-3.1397, 7.5584, 8.9204], [-0.633, 1.5044, 10.1305], [-4.425, 8.1702, 6.7092], [3.1524, 6.156, 7.0825], [1.8864, 3.5013, 7.1277], [-1.8544, 9.3607, 7.5009], [-0.6523, 3.9361, 9.1296], [1.8864, 1.9219, 9.5028], [-0.6204, 7.1409, 9.5481], [1.9183, 5.1267, 9.9213], [0.6137, 8.1702, 6.7092], [1.9116, 14.0297, 7.0825], [0.6456, 11.375, 7.1277], [3.1843, 9.3607, 7.5009], [4.3864, 3.9361, 9.1296], [0.6456, 9.7956, 9.5028], [4.4183, 7.1409, 9.5481], [0.6775, 13.0004, 9.9213], [5.6524, 8.1702, 6.7092], [-1.8863, 6.156, 7.0825], [5.6843, 11.375, 7.1277], [-0.6136, 1.487, 7.5009], [3.1456, 11.8098, 9.1296], [5.6843, 9.7956, 9.5028], [-5.6591, 7.1409, 9.5481], [-3.1204, 5.1267, 9.9213], [0.625, 3.3414, 11.3573], [1.9607, 5.0935, 12.6858], [3.1733, 6.9603, 13.9318], [0.6502, 0.9583, 15.0465], [0.1524, 4.7394, 16.041], [-0.6318, 11.2069, 11.3554], [0.6675, 13.0204, 12.5644], [1.9177, 14.8967, 13.9332], [-0.5826, 8.8337, 15.0224], [-0.0969, 12.6183, 16.0211], [4.4119, 11.2066, 11.3415], [-3.1354, 5.1542, 12.5404], [-1.8684, 6.9934, 13.9252], [4.4455, 8.7467, 15.0428], [4.4232, 12.5955, 15.9785], [1.8899, 7.5301, 11.5858], [-0.5974, 5.6332, 11.9443], [3.1419, 2.8733, 11.9929], [0.6424, 0.8529, 12.3306], [0.5535, 3.2959, 13.9866], [-3.1642, 9.2062, 14.2286], [0.6207, 6.5588, 14.3514], [6.9214, 7.5845, 11.5717], [4.4163, 5.6199, 11.9217], [1.8834, 10.7491, 11.9788], [-0.5642, 8.7379, 12.3218], [-0.6383, 11.1882, 13.9817], [1.8932, 9.2538, 14.2312], [5.7109, 6.5737, 14.3368], [2.0449, 12.4154, 14.7225], [-3.1393, 7.5855, 11.5612], [3.1587, 13.4987, 11.9163], [-1.8956, 2.8985, 11.9671], [4.4544, 8.7243, 12.3313], [4.421, 11.0932, 13.9625], [6.9059, 9.2792, 14.2186], [-4.4032, 6.6268, 14.2771], [-2.0219, 4.5281, 14.7917]]}}}], "hops, with energies likewise": [{"hop": 1, "from form": 1, "to form": 1, "moves": ["Ta goes 5.31 Å, from Ta's site to Ta's site", "Si goes 0.99 Å"], "saddle, eV": {"r²SCAN": 4.39, "PBEsol": 4.56, "RPBE": 4.07}, "r²SCAN Vineyard prefactor from form 1, THz": 24.0}], "directions": {"along [-111]": {"the hops in one period of r²SCAN's route, each in some orientation and sense": [1], "limiting hop": {"r²SCAN": 1, "PBEsol": 1, "RPBE": 1}, "migration barrier, eV": {"r²SCAN": 4.39, "PBEsol": 4.56, "RPBE": 4.07, "spread": "0.50 eV, or 11% of their mean size"}, "activation energy, with its formation, eV": {"r²SCAN": 5.82, "PBEsol": 6.07, "RPBE": 5.32, "spread": "0.75 eV, or 13% of their mean size"}, "rates": {"r²SCAN unstable mode, i THz": 2.1, "r²SCAN Vineyard prefactor from form 1, in the fixed cell, THz": 24.0, "log10 of the passages over one such saddle each way, per second, over the number of defects in the lowest form": {"100 °C": {"r²SCAN": -45.9, "PBEsol": -48.2, "RPBE": -41.5, "spread": 6.7}, "300 °C": {"r²SCAN": -25.2, "PBEsol": -26.7, "RPBE": -22.4, "spread": 4.3}, "400 °C": {"r²SCAN": -19.5, "PBEsol": -20.8, "RPBE": -17.1, "spread": 3.7}}}, "log10 of the defect's own diffusion coefficient at 300 °C, in cm²/s": {"r²SCAN": -39.8, "PBEsol": -41.3, "RPBE": -37.0}, "log10 of δD, in cm³/s": {"100 °C": {"r²SCAN": -88.4, "PBEsol": -91.8, "RPBE": -81.7, "spread": 10.1}, "300 °C": {"r²SCAN": -61.0, "PBEsol": -63.2, "RPBE": -56.6, "spread": 6.6}, "400 °C": {"r²SCAN": -53.4, "PBEsol": -55.3, "RPBE": -49.7, "spread": 5.6}}, "limiting saddle, in r²SCAN": {"moving atoms": [{"element": "Ta", "off the straight line": 2.59, "neighbours": {"Si": "1 at 2.38, 1 at 2.41", "Ta": "1 at 2.57"}, "Bader charge": 0.29, "moment": 0.86}, {"element": "Si", "off the straight line": 0.2, "neighbours": {"Ta": "1 at 2.38, 1 at 2.50, 1 at 2.62"}, "Bader charge": -0.57}], "structure": {"elements, in order": "Si12Ta24Si15Ta23", "positions": [[-0.633, 3.9188, 6.5], [0.633, 5.7386, 7.7102], [1.899, 7.5584, 8.9204], [-1.8738, 9.3781, 10.1305], [-1.8738, 11.7925, 6.5], [5.6717, 5.7386, 7.7102], [6.9377, 7.5584, 8.9204], [3.1649, 9.3781, 10.1305], [3.1649, 11.7925, 6.5], [-4.4057, 5.7386, 7.7102], [-3.1397, 7.5584, 8.9204], [-0.633, 1.5044, 10.1305], [-4.425, 8.1702, 6.7092], [3.1524, 6.156, 7.0825], [1.8864, 3.5013, 7.1277], [-1.8544, 9.3607, 7.5009], [-0.6523, 3.9361, 9.1296], [1.8864, 1.9219, 9.5028], [-0.6204, 7.1409, 9.5481], [1.9183, 5.1267, 9.9213], [0.6137, 8.1702, 6.7092], [1.9116, 14.0297, 7.0825], [0.6456, 11.375, 7.1277], [3.1843, 9.3607, 7.5009], [4.3864, 3.9361, 9.1296], [0.6456, 9.7956, 9.5028], [4.4183, 7.1409, 9.5481], [0.6775, 13.0004, 9.9213], [5.6524, 8.1702, 6.7092], [-1.8863, 6.156, 7.0825], [5.6843, 11.375, 7.1277], [-0.6136, 1.487, 7.5009], [3.1456, 11.8098, 9.1296], [5.6843, 9.7956, 9.5028], [-5.6591, 7.1409, 9.5481], [-3.1204, 5.1267, 9.9213], [0.6175, 3.3424, 11.3602], [1.9602, 5.0933, 12.6701], [3.1801, 6.9697, 13.926], [0.607, 0.7308, 14.9758], [0.4008, 4.9437, 16.0565], [-0.638, 11.2144, 11.3508], [0.6556, 13.0272, 12.5263], [1.8957, 14.8078, 13.8518], [-0.6065, 8.839, 15.011], [-0.1897, 12.6687, 16.0168], [4.4307, 11.2068, 11.3575], [-3.0558, 5.0895, 12.6473], [-1.8702, 7.0035, 13.9054], [4.4594, 8.7785, 15.0489], [4.074, 12.6058, 16.0298], [1.8881, 7.5372, 11.5832], [-0.5941, 5.6456, 11.899], [3.1338, 2.8511, 12.0049], [0.6559, 0.8601, 12.344], [0.5628, 3.3075, 14.0135], [-3.2169, 9.224, 14.3142], [0.6382, 6.6493, 14.2473], [6.9093, 7.5854, 11.5485], [4.3997, 5.6161, 11.9012], [1.8916, 10.7604, 11.9677], [-0.5715, 8.7721, 12.3193], [-0.679, 11.2023, 13.9793], [1.8907, 9.26, 14.2308], [5.694, 6.5878, 14.3078], [1.9249, 12.3187, 14.6928], [-3.1524, 7.5445, 11.5714], [3.212, 13.4896, 11.9107], [-1.881, 2.862, 12.0027], [4.4444, 8.7379, 12.3342], [4.4307, 11.1328, 13.998], [6.9452, 9.214, 14.2973], [-4.3932, 6.5152, 14.2983], [0.572, 2.6043, 16.4853]]}}}, "across [-111]": "The search found no route that advances without end."}, "for reference, copper's vacancy on (111), calculated alike": {"migration barrier, eV": {"r²SCAN": 0.74, "PBEsol": 0.75, "RPBE": 0.63}, "activation energy, with its formation, eV": {"r²SCAN": 1.61, "PBEsol": 1.68, "RPBE": 1.35}}, "doubts": ["Some of these results are doubtful; see the notes after them."], "notes_on_the_results": {"doubts": ["On the potential it also had a lower form that was too wide, deep or tangled to be followed.", "Some of its structures, but not all, have moments on the slab's held underside, and their magnetism lowers them by up to 0.14 eV in r²SCAN. So that much of its energies' differences may not be the defect's own.", "The search found other magnetic states, lower by up to 0.14 eV in r²SCAN and 0.05 eV in RPBE. Their energies are used, but their structures weren't relaxed again. r²SCAN tends to overstate metals' magnetism.", "In r²SCAN the Si adatom on (211) forms for under 0.15 eV, so in equilibrium this face wouldn't stay in this form."]}, "run_times": ["r²SCAN relaxation of the crystal, and its stresses in each functional, in the DFT code (6 atoms): 77 s on 16 vCPUs (AMD EPYC).", "r²SCAN relaxation of the clean face in the DFT code (25 atoms): 36 s on 16 vCPUs (Intel Xeon 6975P-C).", "r²SCAN relaxation (75 atoms): 11 s on one H100.", "r²SCAN single point, with a search for lower electronic states, in the DFT code, 3 runs (74 to 75 atoms): 59 to 62 s each on one H100.", "PBEsol single point, with a search for lower electronic states, in the DFT code, 3 runs (74 to 75 atoms): 18 to 33 s each on one H100.", "RPBE single point, with a search for lower electronic states, in the DFT code, 3 runs (74 to 75 atoms): 15 to 23 s each on one H100.", "r²SCAN vibrations in the DFT code (75 atoms): 133 s on one H100.", "search for forms and paths on a learned potential (74 atoms): 1,249 s on 16 vCPUs (AMD EPYC).", "r²SCAN single points on proposed structures in the DFT code (74 atoms): 79 s on 16 vCPUs (AMD EPYC).", "r²SCAN relaxation (74 atoms): 112 s on 16 vCPUs (Intel Xeon).", "r²SCAN climbing-image elastic band in the DFT code (74 atoms): 108 s on one H100.", "r²SCAN vibrations, for some of the atoms, in the DFT code, 6 runs (74 atoms): 122 to 152 s each on one H100."]}